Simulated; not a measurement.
{"formula": "NaTa3O8", "space_group": "Ibam", "property": "point defect", "of": {"defect": "Mn on Ta's site", "site": ["Ta", "8j", 0.2395, 0.2628, 0]}, "method": {"name": "HSE06 supercell at one k-point, with the atoms held where r²SCAN left them after a search in PBEsol, and corrected for its size", "program": "VASP 6.6.1, with our DFT code for the band gap and the permittivities, and pydefect 0.10.1 for the correction", "known_error": "Twelve levels of V to Ni in five semiconductors, none an oxide or halide, lay 0.2 eV too near the valence band on average and up to 0.75."}, "notes": ["VASP then ran HSE06 on seven of the defect's structures and on the perfect cell, with the atoms held. Those are the states that were stable in r²SCAN or might become so, with any other spin that lay lowest in PBEsol but that neither of the two could hold, and the hybrid hasn't tested any other charge. The valence-band top is the perfect cell's highest level, moved by r²SCAN's step from its k-point to the true top, and the gap of 4.2 eV is HSE06's by our DFT code. These values leave out spin–orbit coupling, which hardly changes the ground state's gap.", "Where Mn has a partly filled d or f shell, its levels are less sure, since its structures and spins come from semilocal functionals, and a hybrid too can misplace such a shell.", "Only the nearest neighbours are listed, so longer bonds may be left out.", "In such a compound of Ta, HSE06's gap may be too wide as well as too narrow, and the levels' depths err with it.", "The remaining notes are on the crystal's structure and ground state.", "A real form can lie above another if it is made at high pressure or temperature. DFT can also misrank two forms, as r²SCAN puts rutile above anatase, and hcp Co above bcc.", "In a wide-gap oxide of Ti, V, Nb, Ta, Mo or W, the gap in r²SCAN is typically 0 to 15% below the measured edge of absorption, by our tests."], "caution": "Some of these results are doubtful; see the notes after them.", "values": {"host_band_gap_eV": 4.23, "stable_charges": [2, 0, -1, -2, -3], "transition_levels": [{"charges": "+2/0", "above_valence_band_eV": 0.4, "below_conduction_band_eV": 3.83}, {"charges": "0/-1", "above_valence_band_eV": 0.7, "below_conduction_band_eV": 3.54}, {"charges": "-1/-2", "above_valence_band_eV": 1.94, "below_conduction_band_eV": 2.29}, {"charges": "-2/-3", "above_valence_band_eV": 3.34, "below_conduction_band_eV": 0.9}]}, "structure": {"cell": {"a": 7.244, "b": 10.411, "c": 7.024}, "sites": [["Na", "4a", 0, 0, 0.25], ["Ta", "4b", 0.5, 0, 0.25], ["Ta", "8j", 0.2395, 0.2628, 0], ["O", "8j", 0.0112, 0.8272, 0], ["O", "8j", 0.115, 0.4298, 0], ["O", "16k", 0.1947, 0.358, 0.2968]], "relaxed_in": "r²SCAN", "starting_structure": "a measured one from the Crystallography Open Database"}, "ground_state": {"method": "r²SCAN", "program": "our DFT code", "energy_above_hull_meV_per_atom": 8, "magnetic_order": "none"}, "notes_on_the_results": {"notes": ["Charges from +2 to −4 were calculated, in a supercell of 96 atoms whose images lie 10.1 Å apart. There, at one mean-value k-point, away from Γ, VASP relaxed 46 defect structures with PBEsol, and then, with r²SCAN, the best at each charge that the defect held. A relaxation stops, often at its first step in the second functional, once it is predicted to gain under 4 meV more in the first or 8 meV in the second, and that gain is counted. One that runs out of steps may have up to 50 meV left. The size correction (after Kumagai and Oba) uses a static permittivity of 22 to 74 by axis. Of two sites it is on the one that is lowest at a charge of +2, by 1.11 eV in PBEsol. Its other charges were started only there, and on another site its levels may differ.", "As the Fermi level rises through the gap, the defect's charge goes from +2 to 0, then −1, then −2, then −3. (+2/0) lies 0.40 eV above the valence-band top and 3.83 eV below the conduction-band bottom. It takes more than one electron at once (negative U), and there the charge +1 lies 0.17 eV higher. (0/−1) lies 0.70 eV above the valence-band top and 3.54 eV below the conduction-band bottom. (−1/−2) lies 1.94 eV above the valence-band top and 2.29 eV below the conduction-band bottom. (−2/−3) lies 3.34 eV above the valence-band top and 0.90 eV below the conduction-band bottom.", "Counting from the valence-band top, the study from r²SCAN's energies, in the same gap, has (+2/+1) at 0.63 eV; (+1/0) at 0.79 eV; (0/−1) at 1.22 eV; (−1/−2) at 2.54 eV; (−2/−3) at 3.63 eV.", "At a charge of +2, with two unpaired electrons and 53% of the atoms' spin on one Mn, it has 6 O at 1.72 to 2.11 Å, where Ta had 7 O at 1.93 to 2.33 Å (of which 1 O is now 3.03 Å away), and lies 0.4 Å off the site. At a charge of 0, with two unpaired electrons and 86% of the atoms' spin on one Mn, it has 5 O at 1.72 to 2.06 Å, where Ta had 7 O at 1.93 to 2.33 Å (of which 2 O are now 2.66 to 2.75 Å away). At a charge of −1, with three unpaired electrons and 93% of the atoms' spin on one Mn, it has 6 O at 1.82 to 2.16 Å, where Ta had 7 O at 1.93 to 2.33 Å (of which 1 O is now 2.86 Å away). At a charge of −2, with four unpaired electrons and 95% of the atoms' spin on one Mn, it has 5 O at 1.90 to 2.00 Å, where Ta had 7 O at 1.93 to 2.33 Å (of which 2 O are now 2.56 to 2.60 Å away). At a charge of −3, with five unpaired electrons and 95% of the atoms' spin on one Mn, it has 5 O at 2.01 to 2.21 Å, where Ta had 7 O at 1.93 to 2.33 Å (of which 2 O are now 2.56 Å away).", "In HSE06 some of the charge is in a band at a charge of −4, so that state is left out.", "At a charge of +1, HSE06 leaves a force of 1.6 eV/Å, net of any in the perfect cell, on an atom of a localised state that misses being stable by 0.17 eV, so that state might gain up to some tenths of an eV by relaxing.", "In r²SCAN another spin lay about as low at a charge of +1. The hybrid may not have been run with that spin, so such a charge may be more stable than it seems here.", "The remaining notes are on the crystal's structure and ground state.", "The crystal lies 8 meV per atom above another structure of this formula, one built by analogy with a form of LiTa₃O₈, in space group C2/c."]}, "run_times": {"this_property": ["Our DFT code, r²SCAN single point (24 atoms, 48 k-points): 17 s on 4 vCPUs (Intel Xeon Platinum 8488C).", "Our DFT code, HSE06 single point with band energies (24 atoms, 3×3×3 k-mesh, bands at 3 k-points): 69 s on 16 vCPUs (Intel Xeon).", "Our DFT code, r²SCAN single point with band energies (24 atoms, 4×4×4 k-mesh, bands at 4 k-points): 18 s on 4 vCPUs (Intel Xeon).", "Our DFT code, r²SCAN DFPT Γ-point phonons, permittivity and Born charges with their ground state (24 atoms, 48 k-points, further k-points of its own for the field's response): 2.7 min on 4 vCPUs (Intel Xeon 6975P-C).", "pydefect, finite-size charge corrections, 54 runs: 2 to 4 s each on 4 vCPUs, summing to 2.2 min.", "Its runs, timed or not, include those on the perfect crystal, and the semilocal search for the defect's structures."]}}